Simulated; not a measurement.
{"formula": "AgHI", "space_group": "C2/m", "property": "refractive index and optical absorption", "method": {"name": "r²SCAN with spin–orbit coupling, by independent particles, with the shift that would give HSE06's gap without the coupling, and without excitons, local fields or phonons", "program": "dft", "known_error": "In our tests it missed 15 measured gaps of compounds of Tl, Pb or Bi by 0.4 eV on average, mostly too low, and eight refractive indices were 4% too high."}, "notes": ["Each transition is smeared by 0.1 eV, which limits how well an onset is placed.", "Local fields would lower the index and the absorption most for light polarised perpendicular to its layers. In our tests on four layered semiconductors, that index less the one within the layers was 0.2 to 0.6 too high, so a large birefringence may be half the real one, and a small one many times too small or of the wrong sign.", "The onsets share the error of HSE06's gap. In our tests on 80 compounds of Cu or Ag, HSE06 missed the measured gap by 0.35 eV on average, and was usually too narrow.", "The remaining notes are on the crystal's structure and ground state.", "r²SCAN+rVV10 puts Cu's and Ag's filled d levels too high, so such a compound's gap is typically 1 to 2 eV too narrow, and can close.", "With spin–orbit coupling a gap in r²SCAN+rVV10 is usually too narrow, so it needn't be nearer the real one than the gap without."], "values": {"refractive_index_at_long_wavelengths": 2.04, "electronic_permittivity": 4.18, "refractive_index_at_589_nm": 2.13, "refractive_index_at_589_nm_by_polarisation": {"along b": 2.1, "nearly perpendicular to the bc plane": 2.11, "at 4° from c": 2.18}, "birefringence_at_long_wavelengths": 0.069, "birefringence_at_589_nm": 0.074, "abbe_number": 15, "onset_of_direct_absorption_at_1_per_μm_eV": 3.0, "onset_above_band_gap_eV": 0.02, "onset_of_direct_absorption_at_10_per_μm_eV": 4.05, "direct_absorption_at_589_nm_per_μm": 0, "efficiency_of_an_ideal_solar_cell_0.5_μm_thick_by_direct_absorption_percent": 4.3}, "structure": {"cell": {"a": 7.681, "b": 4.455, "c": 9.502, "beta": 105.62}, "sites": [["Ag", "4i", 0.1385, 0, 0.4168], ["H", "4i", 0.0221, 0, 0.9696], ["I", "4i", 0.2446, 0, 0.7294]], "relaxed_in": "r²SCAN+rVV10", "starting_structure": "a calculated one from the Alexandria database"}, "ground_state": {"method": "r²SCAN+rVV10", "program": "dft", "energy_above_hull_meV_per_atom": 17, "magnetic_order": "none"}, "notes_on_the_results": {"notes": ["Every transition is moved up by 0.65 eV, which without the coupling would make the least direct gap 3.26 eV, as in HSE06. The coupling narrows r²SCAN's least direct gap by 0.27 eV, to 2.34 eV, which the shift makes 2.99 eV. It narrows r²SCAN's band gap by 0.27 eV, and the same change turns the 3.25 eV in HSE06 into 2.98 eV.", "Some polarisation reaches 1 per μm at 2.99 eV, and at 3.33 eV all of them do, a spread of 0.34 eV. The first polarisation lies along a and the last perpendicular to the ab plane, 89° apart.", "Up to 10 eV, the mean ε₂, smoothed by 0.1 eV, has a peak of 8.3 at 6.7 eV.", "Sunlight (AM1.5G) offers 2.0 mA/cm² above the band gap of 2.98 eV, of which a film 500 nm thick on a mirror, with no reflection at its front, absorbs 1.8. With only the radiative loss of a perfect absorber with that gap, a film's efficiency would be 4.3%.", "Without the coupling, by the same functional and shift, absorption would reach 1 per μm at 3.26 eV, which is 0.01 eV above its band gap of 3.25 eV; the spread between polarisations would be 0.37 eV; the index at 589 nm would be 2.12; the Abbe number would be 16.3; a film's efficiency would be 2.4%."]}, "run_times": {"this_property": ["r²SCAN single point, 2 runs (6 atoms): 4 s (64 k-points) and 13 s (300 k-points) on 4 vCPUs (Intel Xeon).", "r²SCAN single point with band energies, 2 runs (6 atoms, 64 k-points): 7 s (bands at 21 k-points) and 16 s (bands at 133 k-points) on 4 vCPUs (Intel Xeon).", "HSE06 single point with band energies (6 atoms, 64 k-points, bands at 3 k-points): 11 s on 16 vCPUs (Intel Xeon).", "r²SCAN+SOC single point with band energies (6 atoms, 64 k-points, with a search for the band edges over many further k-points): 10 s on 16 vCPUs (Intel Xeon).", "r²SCAN+SOC single point with independent-particle optics (6 atoms, 144 k-points, 3,888-point k-mesh for the optics, 132 bands): 6.9 min on 16 vCPUs (Intel Xeon).", "r²SCAN single point with independent-particle optics (6 atoms, 144 k-points, 3,888-point k-mesh for the optics, 66 bands): 37 s on 16 vCPUs (Intel Xeon).", "r²SCAN single point with independent-particle optics (6 atoms, 120 k-points, 30-point k-mesh for the optics, 66 bands, k·p interpolation between the k-points): 25 s on 4 vCPUs (Intel Xeon).", "Together these used 2.2 vCPU-hours."]}}